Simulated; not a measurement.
{"formula": "C24H20BCs", "space_group": "I-42m", "property": "spin–orbit splittings at the band edges", "method": {"name": "r²SCAN with spin–orbit coupling", "program": "dft", "known_error": "In our tests on 11 semiconductors with no atom heavier than tellurium, r²SCAN's split-off energies were typically 5% under the measured ones (in Carrier and Wei, arXiv:cond-mat/0403409), while its gaps are usually too narrow, and its spin splittings have had only one test against measurement (Sakano et al., arXiv:1205.3005)."}, "notes": ["The bands, and so the gap, were made self-consistent with spin–orbit coupling, with no atom moved.", "Coordinates of k are in the reciprocal axes of the conventional cell.", "The remaining notes are on the crystal's structure and ground state.", "The gap in r²SCAN+rVV10 is typically 20 to 30% too narrow, by our tests."], "values": {"r²SCAN_gap_without_the_coupling_eV": 4.05, "r²SCAN_gap_with_the_coupling_eV": 4.05, "valence_top_at": "zone-boundary point k = (0.5, 0, 0.5)", "conduction_bottom_at": "near k = (0.01, 0, 0.36)", "valence_spin_splitting_meV": 0, "valence_spin_splitting_coefficient_α_eV_Å": "under 0.05", "conduction_spin_splitting_meV": 0}, "structure": {"cell": {"a": 11.036, "c": 8.295}, "sites": [["Cs", "2a", 0, 0, 0], ["B", "2b", 0, 0, 0.5], ["C", "8i", 0.0829, 0.0829, 0.3785], ["C", "8i", 0.2116, 0.2116, 0.1347], ["C", "16j", 0.0408, 0.1933, 0.3154], ["C", "16j", 0.1032, 0.2568, 0.1963], ["H", "8i", 0.2408, 0.2408, 0.5393], ["H", "16j", 0.0447, 0.2295, 0.6418], ["H", "16j", 0.0662, 0.341, 0.1496]], "relaxed_in": "r²SCAN+rVV10", "starting_structure": "a measured one from the Crystallography Open Database"}, "ground_state": {"method": "r²SCAN+rVV10", "program": "dft", "energy_above_hull_meV_per_atom": 133, "magnetic_order": "none"}, "notes_on_the_results": {"notes": ["Without the coupling, the valence edge at the zone-boundary point k = (0.5, 0, 0.5) has three levels within 292 meV. With it, the second pair of levels there lies 58 meV lower than the first, and the third 292 meV lower. The closest fit to one threefold level has a split-off energy of under 1 meV. That doesn't count as a value, since unrelated levels can fit so small an energy by chance.", "Without the coupling, the conduction edge isn't a threefold level that lies clear of the other bands, so it gets no split-off energy.", "Spins at the valence edge: the band's two branches lie within 1 meV of each other. Near the zone-boundary point k = (0.5, 0, 0.5) they have no splitting that is linear in k, or one with a coefficient under 0.05 eV Å.", "Spins at the conduction edge: the band's two branches lie within 1 meV of each other. The edge is a valley away from the k-points at which time reversal makes them meet, so it has no linear coefficient.", "The remaining notes are on the crystal's structure and ground state.", "Its volume ends 6% smaller than in the measured structure from which it began. The calculation leaves out thermal and zero-point expansion."]}, "run_times": {"this_property": ["r²SCAN single point (46 atoms, 3×3×3 k-mesh): 18 s on 4 vCPUs (AMD EPYC).", "r²SCAN single point (46 atoms, 96 k-points): 14 s on 16 vCPUs (AMD EPYC).", "r²SCAN single point with band energies, 3 runs (46 atoms, 3×3×3 k-mesh): from 10 s (bands at 17 k-points) to 18 s (bands at 40 k-points) on 16 vCPUs (AMD EPYC), summing to 42 s.", "r²SCAN+SOC single point with band energies (46 atoms, 3×3×3 k-mesh, with a search for the band edges over many further k-points): 53 s on 16 vCPUs (AMD EPYC).", "Together these used 30 vCPU-minutes."]}}